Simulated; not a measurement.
{"formula": "Rh2IrZn5", "space_group": "I4/mmm", "property": "relaxed structure and formation energy", "method": {"name": "r²SCAN", "program": "dft", "known_error": "On alloys and other crystals with few anions or none in our tests, it missed measured formation enthalpies by 0.05 eV per atom and volumes by 1.5% on average. Its competing phases and elements may have used any of our builds. Put on one zero, their energies agreed within 0.13 meV per atom in nine of ten, but about one magnetic run in fifty ended in another state."}, "notes": ["A learned potential took the relaxation's first steps, and DFT finished it. No distortion of lower symmetry was looked for, except any that an order of spins or orbitals brings, so the crystal may be unstable against one.", "The values with spin–orbit coupling rest on a further run, with no atom moved. All the others leave it out.", "The hull is built from a list of measured and predicted phases of these elements, in the same method. Most of those were relaxed by a learned potential and then loosely by DFT, which in a few left the potential's cell as it was.", "In our tests the cohesive energies of 22 transition metals missed by 0.4 eV per atom on average, and a compound carries its elements' errors in proportion.", "The states at the Fermi level are averaged over about 0.1 eV.", "A label such as Zn1 counts that element's sites, in the structure's order.", "The formation energy is relative to fcc Rh, fcc Ir and hcp Zn.", "Our list of phases has no other structure of this formula, so none was compared."], "values": {"formation_energy_eV_per_atom": -0.375, "energy_above_hull_meV_per_atom": 16, "cohesive_energy_eV_per_atom": 3.55, "band_gap_eV": 0.0, "states_at_fermi_level_per_eV_per_atom": 0.3, "unenhanced_sommerfeld_coefficient_mJ_per_K2_per_mol_of_atoms": 0.7, "density_g_per_cm3": 11.23, "volume_Å3_per_atom": 13.4, "magnetic_order": "none", "formation_energy_with_spin_orbit_eV_per_atom": -0.368, "band_gap_with_spin_orbit_eV": 0.0, "states_at_fermi_level_with_spin_orbit_per_eV_per_atom": 0.3, "dimensions_of_bonding": 3, "is_polar": false, "nearest_neighbours_Å": {"Ir–Zn": 2.59, "Rh–Zn": 2.59, "Zn–Zn": 2.59}, "neighbours": {"Rh": "10 Zn (8 at 2.59 and 2 at 3.00 Å), 2 Rh at 2.97 Å and 2 Ir at 3.00 Å", "Ir": "10 Zn (8 at 2.59 and 2 at 2.97 Å) and 4 Rh at 3.00 Å", "Zn1": "8 Zn at 2.59 Å, 2 Ir at 2.97 Å and 4 Rh at 3.00 Å", "Zn2": "4 Rh at 2.59 Å, 2 Ir at 2.59 Å and 8 Zn (2 at 2.59, 2 at 2.97 and 4 at 3.00 Å)"}, "lowest_mixture_of_other_formulas": [{"formula": "Rh3Zn4", "space_group": "R-3", "share_of_atoms": 0.547, "formation_energy_eV_per_atom": -0.451, "structure_is_from": "Alexandria"}, {"formula": "Ir4Zn9", "space_group": "I4/mmm", "share_of_atoms": 0.406, "formation_energy_eV_per_atom": -0.305, "structure_is_from": "our own calculations"}, {"formula": "RhZn2", "space_group": "Cmcm", "share_of_atoms": 0.047, "formation_energy_eV_per_atom": -0.428, "structure_is_from": "Alexandria"}], "energy_above_that_mixture_meV_per_atom": 16}, "structure": {"cell": {"a": 6.004, "c": 5.949}, "sites": [["Rh", "4c", 0, 0.5, 0], ["Ir", "2a", 0, 0, 0], ["Zn", "2b", 0, 0, 0.5], ["Zn", "8f", 0.25, 0.25, 0.25]], "relaxed_in": "r²SCAN", "before_relaxation": {"source": "a calculated one from the Alexandria database", "space_group": "I4/mmm", "cell": {"a": 6.079, "c": 6.032}, "sites": [["Rh", "4c", 0, 0.5, 0], ["Ir", "2a", 0, 0, 0], ["Zn", "2b", 0, 0, 0.5], ["Zn", "8f", 0.25, 0.25, 0.25]]}}, "notes_on_the_results": {"notes": ["No lower state came from starting with parallel spins."]}, "run_times": {"relaxation_and_ground_state": ["The learned potential PET-MAD, first guess at the structure, which DFT may not use (8 atoms): 17 s on 4 vCPUs (AMD EPYC).", "r²SCAN single point, 5 runs (8 atoms): from 4 s (5×5×5 k-mesh, spin-polarised) to 8 s (768 k-points) on 4 vCPUs (AMD EPYC), summing to 28 s.", "r²SCAN relaxation (8 atoms, 7×7×7 k-mesh, 4 steps): 6 s on 4 vCPUs (AMD EPYC).", "r²SCAN single point with band energies (8 atoms, 8×8×8 k-mesh, bands at 197 k-points): 10 s on 4 vCPUs (AMD EPYC).", "r²SCAN single point with density of states (8 atoms, 192 k-points, 1,536-point k-mesh for the density of states): 9 s on 4 vCPUs (AMD EPYC).", "r²SCAN+SOC single point with density of states (8 atoms, 192 k-points, 1,536-point k-mesh for the density of states): 15 s on 16 vCPUs (AMD EPYC).", "Together these used 8.7 vCPU-minutes."]}}